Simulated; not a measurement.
{"formula": "ZrTiTe3", "space_group": "P2_1/m", "property": "magnetic moments under pressure", "method": {"name": "r²SCAN+rVV10, from cells of slightly less and more volume with the shape and atoms relaxed, at 0 K", "program": "dft", "known_error": "In our tests of r²SCAN on three strongly magnetic metals, the net moment's fall with pressure was within 12% of the measured one in two of them, but three times too small in YFe₂, and in 29 crystals whose d ln m/d ln V was 1 or more, another meta-GGA found no magnetic order in half, and typically differed by a factor of two in the rest."}, "notes": ["The values leave out spin–orbit coupling.", "The remaining notes are on the crystal's structure and ground state.", "r²SCAN+rVV10 can give a metal moments that are too large, or that the real one lacks, and can choose the wrong order."], "caution": "The crystal's structure or ground state is in some doubt; see the notes after the results.", "values": {"log_moment_slope_with_log_volume": 1.88, "hydrostatic_bulk_modulus_GPa": 49.3}, "structure": {"cell": {"a": 7.026, "b": 3.917, "c": 10.01, "beta": 103.97}, "sites": [["Zr", "2e", 0.2262, 0.25, 0.0007], ["Ti", "2e", 0.3793, 0.25, 0.3602], ["Te", "2e", 0.5161, 0.25, 0.8227], ["Te", "2e", 0.7612, 0.25, 0.4974], ["Te", "2e", 0.9829, 0.25, 0.192]], "relaxed_in": "r²SCAN+rVV10", "starting_structure": "a calculated one from the Alexandria database"}, "ground_state": {"method": "r²SCAN+rVV10", "program": "dft", "energy_above_hull_meV_per_atom": 17, "magnetic_order": "antiferromagnetic", "kind_of_order_is_decided_in_this_method": false}, "notes_on_the_results": {"notes": ["With 2% less and more volume (steps of 0.02 in ln V), and the shape and atoms relaxed, in the same magnetic order, the pressure changes by +1.04 and −0.94 GPa, which is a bulk modulus of 49.3 GPa. Each 1% of volume changes a by 0.38%, b by 0.34% and c by 0.29%, and the angles too.", "The integral of the spin density's size, which is 0.27 μB per atom, changes by −3.77% when squeezed and by +3.75% when stretched, so d ln m/d ln V is 1.88.", "The remaining notes are on the crystal's structure and ground state.", "The magnetic order is undecided, since the lowest states are too close to rank with confidence."]}, "run_times": {"this_property": ["r²SCAN+rVV10 relaxation in a fixed cell, 9 runs (20 atoms, 168 k-points, spin-polarised): from 48 s (3 steps) to 3.4 min (4 steps) on 16 vCPUs, summing to 17 min."]}}